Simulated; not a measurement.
{"property": "adsorption energy", "adsorbate": "PH3", "adsorbate_name": "phosphine", "adsorbate_formula": "H3P", "surface": "bare α-Al₂O₃(1-102)", "series": ["Adsorption of the hydrides of Si, P, S and Cl on bare α-Al₂O₃(1-102), changing the element", "Adsorption of PH3 on bare Al₂O₃, changing its form and face", "Adsorption of PH3 on α-Al₂O₃(1-102), changing how the surface is ended"], "definition": "The energy of the slab with one adsorbate, less those of the relaxed clean slab and the free adsorbate, so that a negative one means binding. It has no zero-point, thermal or spin–orbit term.", "method": "Plane-wave PAW DFT, with a dipole correction and Gaussian smearing of 0.01 eV, extrapolated to none. r²SCAN+rVV10 relaxed the slabs at a cutoff of 570 eV with the Γ point. rev-vdW-DF2, RPBE-D3, HSE06-D3 and ωB97M-V are self-consistent single points on those structures, at 510 eV (570 for ωB97M-V). D3 is the dftd3 library's, with zero damping for RPBE and Becke–Johnson damping for HSE06. The free adsorbate is in a box, at Γ. The DFT code's cutoffs are the middle of a smooth edge, and its single points have its search for lower electronic states. The slab's runs have no spin, and that with the adsorbate was tested for a magnetic state.", "slab": "The slab was cut from the bulk crystal, with 3 layers of five planes, of which the lowest is held. Its back is bare and relaxed. Its cell has 90 O and 60 Al, and one adsorbate on one side, which is 0.82 per nm².", "search": "The learned potential PET-MAD with D3 proposed poses from 80 starts and 48 further moves. DFT took a few steps in 9 trials, and went on to relax 3. The search was for the whole molecule, and didn't look for its reactions, whose products may lie much lower. Starts were put in contact, so a barrier may lie between the gas and a structure here.", "known_errors": "Against 25 measured energies of small molecules on bare MgO, TiO₂ and ZnO, r²SCAN+rVV10 passed our check. It missed them by 0.12 eV on average (20% of their mean), always binding too strongly, and changes between like cases by 0.08 eV (23%). The other methods' errors in the energies were 9% in rev-vdW-DF2, 17% in RPBE-D3, 24% in HSE06-D3 and 19% in ωB97M-V. None of those adsorbates had P, so this case counts as unchecked. In 76 adsorptions of molecules on silicon and, less often, its oxide and nitride, mostly weak ones, the mean differences from our values corrected to CCSD(T) were 8% (0.05 eV) for r²SCAN+rVV10, 10% for rev-vdW-DF2, 12% for ωB97M-V, 15% for RPBE-D3 and 17% for HSE06-D3. In 70 random cases, two searches that were at least as thorough as this one differed by over 0.05 eV in five (by up to 1.2 eV, or about 50%), and in a sixth only one of them found a minimum with the molecule whole. So a lower structure is missed in a few per cent or more. In 25 cases, 1.3 to 2 times the area moved the energy by 0.02 eV on average (1%), and 0.19 at most. In 27 cases on nine crystalline faces, a slab half as thick again moved it by 0.01 eV on average (1%) and 0.08 at most, but on rutile TiO₂(110) the thickness moved it by up to 0.3 eV (12%).", "adsorption_energy_eV": {"r²SCAN+rVV10": -0.89, "rev-vdW-DF2": -0.81, "RPBE-D3": -0.83, "HSE06-D3": -1.0, "ωB97M-V": -0.87}, "agreement": "The 5 functionals agree on the sign. They span 0.19 eV, or 21% of r²SCAN+rVV10's value.", "log10_of_the_desorption_rate_per_s": {"about": "Only an estimate, which takes the binding energy for the barrier. Its prefactor of 1e15 per second is assumed, and could be off by two or three powers of ten. Each 0.1 eV of error in the energy is about another, and r²SCAN+rVV10 mostly binds too strongly, so the true rate is probably higher, and may lie outside the range. A reaction may come first.", "150 °C": {"r²SCAN+rVV10": 4, "range_over_the_functionals": [3, 5]}, "300 °C": {"r²SCAN+rVV10": 7, "range_over_the_functionals": [6, 8]}}, "in_r²SCAN+rVV10": {"geometry": {"about": "A bond here is a distance within 0.4 Å of the sum of two covalent radii, or 0.3 Å with H.", "binding": "Its P is bonded to 1 Al of the surface.", "bonds_to_the_surface": {"adsorbate P (which had bonds to 3 H) to surface Al (which had bonds to 5 O)": {"ang": [2.52], "bond_index_ICOBI": [0.48]}}, "height_of_its_lowest_P_over_the_outermost_O_ang": 2.0, "its_most_changed_bonds_free_and_adsorbed_ang": {"P–H": [[1.419, 1.407], [1.419, 1.408], [1.419, 1.412]]}, "angles_free_and_adsorbed_deg": {"at its bonded P": [[92.8, 92.8, 92.8], [98.2, 98.8, 98.8]]}, "largest_move_in_the_slab_but_for_H_ang": {"Al": 0.14}, "shortest_distance_to_its_periodic_images_ang": 8.91}, "parts_of_the_energy_eV": {"straining_the_slab": 0.16, "straining_the_adsorbate": 0.06, "joining_the_two_in_those_shapes": -1.11}, "rVV10's_term_within_the_whole_eV": -0.19, "bader_charges_e": {"net_on_the_adsorbate's_atoms": 0.02, "at_its_closest_bonds_before_and_after": {"adsorbate P (which had bonds to 3 H)": [1.52, 1.54], "surface Al (which had bonds to 5 O)": [2.58, 2.57]}}, "dipole_of_the_free_adsorbate_debye": 0.64, "shift_of_the_vacuum_level_on_adsorption_eV": -0.56, "vibrations": {"about": "Harmonic and unscaled. The slab is fixed but for atoms bonded to the adsorbate (unless 6.5 or more times as heavy as their partner), so some modes are partly the slab's. The zero-point change is with all of it fixed. The adsorbed list has only modes with over 12% of their kinetic energy on the adsorbate, so it may lack the Al–P stretching against the surface, in which mostly the slab's lighter atom moves. Modes against the surface are rough, and those under 100 cm⁻¹ aren't listed.", "free_per_cm": [2404, 2403, 2392, 1132, 1132, 1000], "adsorbed_per_cm": [2472, 2458, 2433, 1118, 1096, 997, 470, 409, 385, 373, 211, 175], "change_of_zero_point_energy_on_adsorption_eV": 0.09}, "other_relaxed_structures": [{"binding": "No atom of it is within bonding distance of the surface, and it has no ordinary hydrogen bond.", "energy_from_the_same_zero_eV": -0.38}], "structure": {"about": "In Å, from the slab's nearest atom, with z along the outward normal.", "cell_ang": [[10.798, 0.0, 0.0], [0.674, 11.272, 0.0], [0.0, 0.0, 26.0]], "adsorbate": ["P -0.86 0.67 2.27", "H -0.79 2.00 2.73", "H -2.22 0.42 2.57", "H -0.28 0.04 3.39"], "nearest_atoms_of_the_slab": ["Al 0.00 0.00 0.00", "O -2.43 2.31 0.29", "O -4.39 0.47 0.28", "O -0.22 1.80 -0.68", "O -1.90 -0.24 -0.66", "O -0.21 -1.81 0.29", "Al -1.09 3.49 -0.16", "Al -3.53 -1.03 -0.15", "O 1.76 0.06 0.28", "Al -4.16 2.23 -0.14"]}}, "orbital_levels_from_the_vacuum_eV": {"about": "A thin slab's edges differ from a thick crystal's, and may be those of either face. An empty level within 1.2 eV of the vacuum is left out.", "r²SCAN+rVV10": {"clean_slab_over_the_whole_zone": {"highest_filled": -6.55, "lowest_empty": -1.76}, "free_adsorbate": {"highest_filled": -6.95}, "with_the_adsorbate_on_the_mesh": {"highest_filled": -6.01, "lowest_empty": -1.32, "shares_of_those_on_the_adsorbate": [0.0, 0.17]}}, "HSE06": {"clean_slab_over_the_whole_zone": {"highest_filled": -7.35, "lowest_empty": -1.57}, "free_adsorbate": {"highest_filled": -7.51}, "with_the_adsorbate_on_the_mesh": {"highest_filled": -6.8, "shares_of_those_on_the_adsorbate": [0.0]}}}, "runs_below": "They are those on the slab with its adsorbate, and any that ran out of memory. The references' had like inputs, and are left out with their warnings. The first steps were stopped after six on purpose, which the DFT code can call a failure.", "run_times": ["search for poses with the learned potential PET-MAD-S 1.6.0 and D3 (154 atoms): 944 s on 16 vCPUs (Intel Xeon).", "r²SCAN+rVV10 first steps from several poses in the DFT code, 3 runs (154 atoms): 235 to 766 s each on 8 vCPUs (AMD EPYC, Intel Xeon).", "r²SCAN+rVV10 relaxation, 2 runs (154 atoms): 60 to 80 s each on 8 vCPUs (AMD EPYC, Intel Xeon).", "r²SCAN+rVV10 forces at displaced structures, for vibrations, in the DFT code (154 atoms): 1,228 s on 8 vCPUs (Intel Xeon).", "r²SCAN+rVV10 single point, 2 runs (154 atoms): 140 to 156 s each on 8 vCPUs (AMD EPYC, Intel Xeon).", "rev-vdW-DF2 and RPBE single points (154 atoms): 85 s on 8 vCPUs (Intel Xeon).", "HSE06 single point (154 atoms): 891 s on 8 vCPUs (Intel Xeon).", "ωB97M-V single point (154 atoms): 910 s on 8 vCPUs (AMD EPYC)."]}